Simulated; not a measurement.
{"formula": "C13H12N4O7", "space_group": "P-1", "property": "relaxed structure and formation energy", "method": {"name": "r²SCAN+rVV10", "program": "dft", "known_error": "On molecular and organic crystals with hydrogen in our tests, none with a Hubbard U, it put 14 formation energies 0.1 eV per atom below their measured enthalpies, and made volumes 5% too small, on average. Its competing phases and elements may have used any of our builds. Put on one zero, their energies agreed within 0.13 meV per atom in nine of ten, but about one magnetic run in fifty ended in another state."}, "notes": ["The hull is built from a list of measured and predicted phases of these elements, in the same method. Most of those were relaxed by a learned potential and then loosely by DFT, which in a few left the potential's cell as it was.", "The formation energy leaves out zero-point energy, which matters with so much hydrogen, and in our tests those of compounds rich in N–H bonds lay 0.06 to 0.19 eV per atom below their measured enthalpies.", "The cohesive energy is relative to free atoms, and not to free molecules.", "An organic compound can lie far above the hull and still keep, since its bonds change only over high barriers.", "The groups are judged by their atoms' distances, and leave out bonds to metals.", "A label such as C1 counts that element's sites, in the structure's order.", "The formation energy is relative to graphite, H₂ molecules, O₂ molecules and N₂ molecules.", "Our list of phases has no other structure of this formula, so none was compared.", "In a crystal of molecules, the gap in r²SCAN+rVV10 was typically 35 to 45% narrower than by G₀W₀ in our tests."], "values": {"formation_energy_eV_per_atom": -0.278, "energy_above_hull_meV_per_atom": 355, "cohesive_energy_eV_per_atom": 4.93, "band_gap_eV": 2.05, "gap_is_direct": false, "least_direct_gap_eV": 2.11, "density_g_per_cm3": 1.64, "volume_Å3_per_atom": 9.44, "magnetic_order": "none", "covalent_groups_of_non_metals_per_formula_unit": {"C7H3N2O7": 1, "C6H9N2": 1}, "dimensions_of_bonding": 0, "is_polar": false, "nearest_neighbours_Å": {"H–N": 1.01, "H–O": 1.05, "C–H": 1.08, "C–O": 1.23, "O–N": 1.23, "C–N": 1.33, "C–C": 1.37}, "neighbours": {"C1 and C6": "3 C at 1.37 to 1.50 Å", "C2, C4, C9 and C11": "1 H at 1.08 Å and 2 C at 1.37 to 1.41 Å (C–C–C 119 to 122°)", "C3": "2 O at 1.23 and 1.32 Å (122° apart) and 1 C at 1.48 Å", "C5 and C12": "2 C at 1.38 to 1.44 Å and 1 N at 1.44 Å", "C7": "1 H at 1.08 Å, 1 N at 1.36 Å and 1 C at 1.37 Å (N–C–C 121°)", "C8": "1 O at 1.27 Å and 2 C at 1.44 and 1.45 Å", "C10": "2 N at 1.33 and 1.35 Å and 1 C at 1.41 Å", "C13": "3 H at 1.09 Å and 1 C at 1.50 Å", "H1": "1 N at 1.04 Å, facing 1 O at 1.66 Å (N–H···O 175°)", "H2, H3, H4, H5, H6, H8, H10 and H11": "1 C at 1.08 to 1.09 Å", "H7 and H12": "1 N at 1.01 Å, facing 1 O at 2.00 to 2.01 Å (N–H···O 133 to 174°)", "H9": "1 O at 1.05 Å, facing 1 O at 1.44 Å (O–H···O 157°)", "O1 and O4": "1 C at 1.23 to 1.27 Å", "O2, O5, O6 and O7": "1 N at 1.23 to 1.24 Å", "O3": "1 H at 1.05 Å and 1 C at 1.32 Å", "N1": "1 H at 1.04 Å and 2 C at 1.35 and 1.36 Å (C–N–C 124°)", "N2 and N4": "2 O at 1.23 to 1.24 Å (122 to 123° apart) and 1 C at 1.44 Å", "N3": "2 H at 1.01 Å (117° apart) and 1 C at 1.33 Å"}, "lowest_mixture_of_other_formulas": [{"formula": "NH4HCO3", "space_group": "Pccn", "share_of_atoms": 0.625, "formation_energy_eV_per_atom": -0.965, "structure_is_from": "the Materials Project"}, {"formula": "C", "share_of_atoms": 0.295}, {"formula": "N2", "space_group": "P4_2/mnm", "share_of_atoms": 0.042, "formation_energy_eV_per_atom": -0.047, "structure_is_from": "the Materials Project"}, {"formula": "NH4CH2O2N", "space_group": "Ibam", "share_of_atoms": 0.038, "formation_energy_eV_per_atom": -0.731, "structure_is_from": "the Materials Project"}], "energy_above_that_mixture_meV_per_atom": 355}, "structure": {"cell": {"a": 5.727, "b": 7.978, "c": 15.172, "alpha": 86.52, "beta": 85.6, "gamma": 79.99}, "sites": [["C", "2i", 0.0255, 0.242, 0.4205], ["C", "2i", 0.0362, 0.3272, 0.9221], ["C", "2i", 0.0688, 0.2851, 0.5105], ["C", "2i", 0.0648, 0.8434, 0.7478], ["C", "2i", 0.1174, 0.2461, 0.2608], ["C", "2i", 0.1416, 0.7593, 0.1031], ["C", "2i", 0.1564, 0.771, 0.1922], ["C", "2i", 0.1705, 0.2965, 0.3456], ["C", "2i", 0.1527, 0.8493, 0.5889], ["C", "2i", 0.1726, 0.3727, 0.7704], ["C", "2i", 0.1897, 0.3931, 0.8612], ["C", "2i", 0.1975, 0.8902, 0.6733], ["C", "2i", 0.3054, 0.8322, 0.0355], ["H", "2i", 0.0227, 0.7184, 0.3191], ["H", "2i", 0.0546, 0.3392, 0.9919], ["H", "2i", 0.1027, 0.8764, 0.8126], ["H", "2i", 0.2057, 0.9275, -0.0086], ["H", "2i", 0.258, 0.8871, 0.5311], ["H", "2i", 0.2875, 0.8317, 0.22], ["H", "2i", 0.3051, 0.4042, 0.6421], ["H", "2i", 0.3273, 0.4578, 0.8807], ["H", "2i", 0.3112, 0.3927, 0.4517], ["H", "2i", 0.4062, 0.7341, -0.0062], ["H", "2i", 0.431, 0.894, 0.0667], ["H", "2i", 0.4454, 0.4938, 0.7198], ["O", "2i", 0.0493, 0.7576, 0.4237], ["O", "2i", 0.2196, 0.2168, 0.1127], ["O", "2i", 0.2412, 0.3735, 0.5166], ["O", "2i", 0.3334, 0.3809, 0.357], ["O", "2i", 0.4012, 0.3791, 0.182], ["O", "2i", 0.4297, 1.0093, 0.7603], ["O", "2i", 0.5061, 0.965, 0.3823], ["N", "2i", -0.0045, 0.2947, 0.7479], ["N", "2i", 0.2542, 0.2835, 0.1805], ["N", "2i", 0.3206, 0.4246, 0.7065], ["N", "2i", 0.3852, 0.984, 0.6841]], "relaxed_in": "r²SCAN+rVV10", "before_relaxation": {"source": "a measured one from the Crystallography Open Database", "space_group": "P-1", "cell": {"a": 5.867, "b": 8.099, "c": 15.244, "alpha": 86.84, "beta": 84.25, "gamma": 81.21}, "sites": [["C", "2i", 0.0169, 0.2449, 0.4195], ["C", "2i", 0.0424, 0.3191, 0.9166], ["C", "2i", 0.0635, 0.2836, 0.5102], ["C", "2i", 0.0696, 0.8325, 0.7491], ["C", "2i", 0.1109, 0.255, 0.261], ["C", "2i", 0.1346, 0.7658, 0.1073], ["C", "2i", 0.1491, 0.7779, 0.1955], ["C", "2i", 0.1611, 0.2996, 0.345], ["C", "2i", 0.1613, 0.8438, 0.59], ["C", "2i", 0.1777, 0.3637, 0.7641], ["C", "2i", 0.1949, 0.3832, 0.855], ["C", "2i", 0.2029, 0.8799, 0.675], ["C", "2i", 0.2986, 0.8372, 0.0387], ["H", "2i", 0.0123, 0.7232, 0.3118], ["H", "2i", 0.0553, 0.3318, 0.9761], ["H", "2i", 0.1004, 0.8588, 0.8049], ["H", "2i", 0.2127, 0.9194, 0.002], ["H", "2i", 0.2517, 0.8788, 0.5409], ["H", "2i", 0.2647, 0.8308, 0.2141], ["H", "2i", 0.306, 0.4015, 0.6454], ["H", "2i", 0.3088, 0.4391, 0.8726], ["H", "2i", 0.3362, 0.3881, 0.4101], ["H", "2i", 0.3808, 0.7492, 0.0029], ["H", "2i", 0.407, 0.8885, 0.0671], ["H", "2i", 0.4352, 0.4662, 0.7121], ["O", "2i", 0.0555, 0.7637, 0.4247], ["O", "2i", 0.2155, 0.2354, 0.1114], ["O", "2i", 0.2346, 0.3676, 0.5153], ["O", "2i", 0.3275, 0.3819, 0.357], ["O", "2i", 0.3947, 0.3903, 0.1831], ["O", "2i", 0.4334, 0.9954, 0.7621], ["O", "2i", 0.4998, 0.9751, 0.3803], ["N", "2i", 0.0035, 0.2863, 0.7431], ["N", "2i", 0.2491, 0.2967, 0.1805], ["N", "2i", 0.3236, 0.4168, 0.6995], ["N", "2i", 0.3912, 0.9729, 0.6859]]}}, "measured": ["The calculation began from the structure of COD 2225871 (Hemamalini and Fun, Acta Crystallographica E, 2010, doi:10.1107/S1600536810014480)."], "notes_on_the_results": {"notes": ["DFT reaches this structure both by itself and after a learned potential has taken the relaxation's first steps. No distortion of lower symmetry was looked for, except any that an order of spins or orbitals brings, so the crystal may be unstable against one.", "The strongest bonds, judged by their lengths, form separate C₇H₃O₇N₂ and C₆H₉N₂ groups, and the shortest contact between those is H–O at 1.66 Å. Between atoms other than H it is O–N at 2.70 Å.", "No moments survive from a start with parallel spins.", "The band gap is indirect, from the zone-boundary point k = (0, 0.5, 0.5) to the zone-boundary point k = (0.5, 0.5, 0). The least direct gap lies at the zone-boundary point k = (0.5, 0.5, 0). Here k is in the reciprocal axes of the conventional cell."]}, "run_times": {"relaxation_and_ground_state": ["The learned potential PET-MAD, first guess at the structure, which DFT may not use (72 atoms): 46 s on 4 vCPUs (Intel Xeon).", "r²SCAN+rVV10 single point, 2 runs (72 atoms, spin-polarised): 19 s (12 k-points) and 43 s (18 k-points) on 16 vCPUs.", "r²SCAN+rVV10 relaxation, 4 runs (72 atoms): from 9 s (18 k-points, 2 steps) to 67 s (72 k-points, 2 steps) on 16 vCPUs, summing to 3.0 min.", "r²SCAN+rVV10 single point with band energies, 3 runs (72 atoms, 18 k-points): from 20 s (bands at 45 k-points) to 55 s (bands at 75 k-points) on 16 vCPUs, summing to 2.0 min.", "Together these used 1.7 vCPU-hours."]}}